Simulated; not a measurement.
{"formula": "Zr2Ni3Zn9", "space_group": "C2/c", "property": "electric field gradients and quadrupole couplings", "method": {"name": "r²SCAN", "program": "our DFT code", "known_error": "In our tests on 74 crystals, 83 quadrupole couplings of various elements lay typically 10% from the measured ones, and within 25% four times in five, though small ones can be far off."}, "notes": ["The gradients are for atoms at rest. Vzz is the tensor's principal value of largest size. A coupling is the size of eQVzz/h, for the isotope's tabulated quadrupole moment Q (Stone, IAEA, INDC(NDS)-0833, 2021). A site's number counts its element's sites in the structure's order."], "caution": "Some of these results are doubtful; see the notes after them.", "structure": {"cell": {"a": 12.622, "b": 7.089, "c": 9.922, "beta": 115.79}, "sites": [["Zr", "8f", 0.167, 0.0788, 0.2422], ["Ni", "4c", 0.25, 0.25, 0], ["Ni", "8f", 0.0879, 0.2238, 0.5012], ["Zn", "4e", 0, 0.3441, 0.25], ["Zn", "8f", 0.0576, 0.0965, 0.9148], ["Zn", "8f", 0.1005, 0.4178, 0.057], ["Zn", "8f", 0.1124, 0.3156, 0.7442], ["Zn", "8f", 0.2191, 0.4142, 0.4275]], "relaxed_in": "r²SCAN", "starting_structure": "a calculated one from the Alexandria database"}, "values": {"sites": {"Zr": {"Vzz_1e21_V_per_m2": -1.9, "asymmetry": 0.78, "isotope": "91Zr", "quadrupole_coupling_size_MHz": 8.1, "highest_NQR_line_MHz": 2.22}, "Ni1": {"Vzz_1e21_V_per_m2": -1.54, "asymmetry": 0.21, "isotope": "61Ni", "quadrupole_coupling_size_MHz": 6.03, "highest_NQR_line_MHz": 3.04}, "Ni2": {"Vzz_1e21_V_per_m2": -1.95, "asymmetry": 0.25, "isotope": "61Ni", "quadrupole_coupling_size_MHz": 7.65, "highest_NQR_line_MHz": 3.86}, "Zn1": {"Vzz_1e21_V_per_m2": -6.37, "asymmetry": 0.68, "Vzz_axis": "at 22° to its shortest bond (to Ni)", "isotope": "67Zn", "quadrupole_coupling_size_MHz": 18.8, "highest_NQR_line_MHz": 5.24}, "Zn2": {"Vzz_1e21_V_per_m2": -2.88, "asymmetry": 0.79, "Vzz_axis": "at 85° to its shortest bond (to Ni)", "isotope": "67Zn", "quadrupole_coupling_size_MHz": 8.48, "highest_NQR_line_MHz": 2.32}, "Zn3": {"Vzz_1e21_V_per_m2": 5.56, "asymmetry": 0.41, "Vzz_axis": "at 80° to its shortest bond (to Ni)", "isotope": "67Zn", "quadrupole_coupling_size_MHz": 16.4, "highest_NQR_line_MHz": 4.77}, "Zn4": {"Vzz_1e21_V_per_m2": -6.27, "asymmetry": 0.78, "Vzz_axis": "at 17° to its shortest bond (to Ni)", "isotope": "67Zn", "quadrupole_coupling_size_MHz": 18.5, "highest_NQR_line_MHz": 5.08}, "Zn5": {"Vzz_1e21_V_per_m2": -2.95, "asymmetry": 0.94, "Vzz_axis": "at 87° to its shortest bond (to Ni)", "isotope": "67Zn", "quadrupole_coupling_size_MHz": 8.71, "highest_NQR_line_MHz": 2.33}}}, "ground_state": {"method": "r²SCAN", "program": "our DFT code", "energy_above_hull_meV_per_atom": 32, "magnetic_order": "none"}, "notes_on_the_results": {"notes": ["The gradient at Ni1 and Ni2 is less sure than the known error says. In our repeats of gradients over 0.3 × 10²¹ V/m² that passed our other checks, our DFT code's and VASP's sizes differed by over a quarter at 17 of 48 sites of Ni and 12 of 44 of Ir, against 4% of all others.", "At Zr, Ni1 and Ni2, a coarser mesh of k-points may change the gradient by up to a quarter, or by 0.04 × 10²¹ V/m² where it is small.", "Where the asymmetry is near 1, Vzz's sign and axis say little."]}, "run_times": {"this_property": ["Our DFT code, r²SCAN single point with electric field gradients, 2 runs (28 atoms): 63 s (144 k-points) and 95 s (240 k-points) on 16 vCPUs (Intel Xeon)."]}}